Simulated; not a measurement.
{"formula": "Ba2LaNbO6", "space_group": "C2/m", "property": "point defect", "of": {"defect": "K on Ba's site"}, "method": {"name": "DD-RSH-CAM supercell at one k-point, with the atoms held where r²SCAN left them after a search in PBEsol, and corrected for its size", "program": "VASP 6.6.1, with our DFT code for the band gap and the permittivities, and pydefect 0.10.1 for the correction", "known_error": "Four deep acceptors' levels were 0.4 to 1.2 eV deeper than measured."}, "notes": ["Charges from +1 to −1 were calculated, in a supercell of 60 atoms whose images lie 10.5 Å apart. There, at one mean-value k-point, away from Γ, VASP relaxed ten defect structures with PBEsol, and then, with r²SCAN, the best at each charge that the defect held. A relaxation stops, often at its first step in the second functional, once it is predicted to gain under 4 meV more in the first or 8 meV in the second, and that gain is counted. One that runs out of steps may have up to 50 meV left. The size correction (after Kumagai and Oba) uses a static permittivity of 35 to 61 by axis.", "VASP then ran DD-RSH-CAM on three of the defect's structures and on the perfect cell, with the atoms held. Those are the states that were stable in r²SCAN or might become so, and the hybrid hasn't tested any other charge. The valence-band top is the perfect cell's highest level, moved by r²SCAN's step from its k-point to the true top, and the gap of 5.7 eV is DD-RSH-CAM's by our DFT code. DD-RSH-CAM's share of exact exchange falls from 100% at short range to 22% at long range, which is the inverse of the crystal's electronic permittivity, and is half way between at 0.3 Å. Where a band edge is made of d levels whose shell isn't full, DD-RSH-CAM's gap can be far too wide: by 1 to 3 eV in the monoxides from MnO to NiO (Liu et al., 2020, J. Phys.: Condens. Matter 32, 015502). In our tests it is 0.7 eV too wide in TiO₂, whose shell is empty, and in LiCoO₂, whose cobalt has no moment, it is 6.5 eV where HSE06 gives 4.2.", "This K has no valence electron left to give once the defect's charge is −1, so at +1 the further holes are on the host's atoms. Only the nearest neighbours are listed, so longer bonds may be left out.", "The remaining notes are on the crystal's structure and ground state.", "In a wide-gap oxide of Ti, V, Nb, Ta, Mo or W, the gap in r²SCAN is typically 0 to 15% below the measured edge of absorption, by our tests."], "caution": "Some of these results are doubtful; see the notes after them.", "values": {"host_band_gap_eV": 5.74, "stable_charges": [1, -1], "transition_levels": [{"charges": "+1/-1", "above_valence_band_eV": 1.83, "below_conduction_band_eV": 3.91}]}, "structure": {"cell": {"a": 10.529, "b": 6.092, "c": 6.171, "beta": 125.13}, "sites": [["Ba", "4i", 0.2478, 0, 0.7407], ["La", "2a", 0, 0, 0], ["Nb", "2d", 0, 0.5, 0.5], ["O", "4i", 0.2738, 0, 0.2012], ["O", "8j", 0.0402, 0.2687, 0.3152]], "relaxed_in": "r²SCAN", "starting_structure": "a measured one from the Crystallography Open Database"}, "ground_state": {"method": "r²SCAN", "program": "our DFT code", "energy_above_hull_meV_per_atom": 0, "magnetic_order": "none"}, "notes_on_the_results": {"notes": ["As the Fermi level rises through the gap, the defect's charge goes from +1 to −1. (+1/−1) lies 1.83 eV above the valence-band top and 3.91 eV below the conduction-band bottom. It takes more than one electron at once (negative U), and there the charge 0 lies 0.20 eV higher.", "Counting from the valence-band top, the study from r²SCAN's energies, in HSE06's gap of 4.6 eV, has (+1/−1) at 0.96 eV. That puts (+1/−1) 3.62 eV below HSE06's conduction-band bottom.", "At a charge of −1, it has 9 O at 2.78 to 3.32 Å, where Ba had 9 O at 2.69 to 3.28 Å. At a charge of +1, it has 10 O at 2.65 to 3.42 Å, where Ba had 9 O at 2.69 to 3.28 Å (of which 1 O is now 3.39 Å away), and lies 0.3 Å off the site, and one O atom has moved 1.0 Å towards the defect's site, and two O have formed a bond of 1.50 Å.", "At a charge of +1, DD-RSH-CAM leaves a force of 1.1 eV/Å, net of any in the perfect cell, on an atom, so that state might gain up to some tenths of an eV by relaxing."]}, "run_times": {"this_property": ["Our DFT code, r²SCAN DFPT permittivity and Born charges with their ground state (10 atoms, 60 k-points, further k-points of its own for the field's response): 10 s on 16 vCPUs (AMD EPYC).", "Our DFT code, RPA@r²SCAN dielectric matrix at one q-point with its ground state (10 atoms, 4 k-points, 675 empty bands, 150 eV screening cutoff): 11 s on 16 vCPUs (AMD EPYC).", "Our DFT code, DD-RSH-CAM single point (10 atoms, 3×3×3 k-mesh): 16 s on 16 vCPUs (AMD EPYC).", "Our DFT code, DD-RSH-CAM's screened stand-in single point with band energies (10 atoms, 3×3×3 k-mesh, bands at 6 k-points): 63 s on 16 vCPUs (Intel Xeon).", "Our DFT code, r²SCAN single point (10 atoms, 60 k-points): 10 s on 4 vCPUs (Intel Xeon).", "Our DFT code, HSE06 single point with band energies (10 atoms, 3×3×3 k-mesh, bands at 6 k-points): 24 s on 16 vCPUs (AMD EPYC).", "Our DFT code, r²SCAN single point with band energies (10 atoms, 5×5×5 k-mesh, bands at 4 k-points): 19 s on 4 vCPUs (Intel Xeon).", "Our DFT code, r²SCAN DFPT Γ-point phonons, permittivity and Born charges with their ground state (10 atoms, 60 k-points, further k-points of its own for the field's response): 18 s on 16 vCPUs (AMD EPYC).", "pydefect, finite-size charge corrections, 24 runs: 2 to 3 s each on 4 vCPUs, summing to 53 s.", "Its runs, timed or not, include those on the perfect crystal, and the semilocal search for the defect's structures."]}}